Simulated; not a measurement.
{"step": "Ru(tmm)(CO)2* → Ru(CO)2* + tmm*", "covered_by": "O*, 10 in the cell, or 9.8 a nm²", "abbreviations": {"tmm": "trimethylenemethane, C4H6"}, "face": "Ru(0001)", "about": "Part of a network of reactions for the thermal atomic layer deposition of Ru on itself. The slab was cut from the crystal at rev-vdW-DF2's lattice (a = 2.711, c = 4.276 Å), and is 6.4 Å thick, with its lowest 50% of atoms held. In rev-vdW-DF2's tests of this slab with Cl, CO and an adatom, a finer k-mesh than the energies' moved an energy of adsorption by up to 0.01 eV (0.5%), a wider cell (where the site was the same) by 0.01 eV (0.6%), and more held layers by 0.07 eV (3.3%), where the percentages are of those energies' mean size.", "method": "Plane-wave PAW DFT in our DFT code. rev-vdW-DF2 made the structures and vibrations, from starts that learned potentials proposed, and r²SCAN+rVV10, optB88-vdW and RPBE are single points on those structures. optB88-vdW is close kin to rev-vdW-DF2, so their agreement shows little. RPBE has no dispersion, so it binds large fragments too weakly, to the slab and to each other. A star marks what is adsorbed. Energies are electronic, with no zero-point energy unless they say so. PET-MAD ran with D3 dispersion. The slab is Ru64, with its lowest 32 atoms held, in a cell of 1.02 nm² by 25 Å, with a dipole correction. Its k-mesh is 2×2 shifted for structures and 3×3 shifted for energies, which are extrapolated from a Gaussian smearing of 0.2 eV. Each energy had a search for lower electronic states. rev-vdW-DF2's also tested for a magnet, and the other methods have spin only where it found one. In a bond or a structure the slab's atoms are marked (s) and the layer's (l), and z is from the slab's highest atom under the layer alone. Atoms count as bonded within 1.22 times the sum of their covalent radii plus 0.1 Å, and hollows of different stacking aren't told apart. Wavenumbers are with the slab held still, so by the reduced mass the stretch of a bond to one of its atoms is too low, by up to about half where that atom is much the lighter. The layer is held still too, so the stretch of a heavy atom's bond to one of its light atoms can be several times too low. The layer's copies are spectators, and whatever the equation names is added to them. Every structure has that same count, which stay whole on the slab but are arranged anew, and its energy is taken against the layer alone, as its own search arranged it, which needn't be the lowest way. What is added can squeeze the spectators into the rest of a small cell, which can cost more than on a wide face at this coverage. Only a metal atom that is added, bare or in a complex, may bond to spectators, and not if one of its ligands is their like. Any other bond to one counts as another species, and so as another step. Whether such a layer would form, or last at a process's temperature, isn't tested here. Each reactant and product is at its lowest found, in a cell of its own with the whole layer.", "the_layer_alone_in_rev-vdW-DF2": {"copies_by_their_bonds": {"O to 3 Ru": 10}}, "search": "The learned potential PET-MAD began 64 scans, tried tops in 64 further arrangements of the spectators, and refined the lowest. DFT tried 2 of its lowest paths, and a lower one may exist. Moves between sites, of the spectators too, are taken to be faster than the step.", "known_errors": ["Against 15 barriers of small molecules on Ru, Rh, Ir and NiAl, derived from measurements (three are those of functionals that match molecular beams, one of them RPBE), the mean absolute error was 0.41 eV (46% of the mean size) in rev-vdW-DF2, 0.50 (55%) in r²SCAN+rVV10, 0.35 (39%) in optB88-vdW and 0.16 (18%) in RPBE. On average rev-vdW-DF2 put the 7 from the gas 0.56 eV (77%) too low, the 5 splittings on the surface 0.29 eV (31%) too low and the 3 recombinations 0.28 eV (22%) too high. In rev-vdW-DF2, 29 differences between them of over 0.2 eV (0.87 on average) were 58% off, and 86% had the right sign. So rev-vdW-DF2 missed our pass mark (0.2 eV and 25%, with differences under 50% off and 85% right in sign). RPBE met it. Trends between faces are barely tested. No measured case had a halogen, a precursor or a large ligand, or was on Mo or a silicide.", "In all 26 whole reactions that were checked against tabulated enthalpies (of metal halides, carbonyls and RuO₄), all four methods put the way from the gaseous precursor to the film too far uphill, by a mean 1.6 to 1.9 eV a molecule (47% to 57% of the mean size). Their spread doesn't show this error, and how it's shared among the steps is unknown.", "That check is of clean faces. Among spectators only two values were checked, water's binding among O on Ru and CO's barrier to burning among O on Rh (with 0.44 of a layer, against the measured 0.5), and the mean absolute error was 0.18 eV (20% of the mean size) in rev-vdW-DF2, 0.33 (37%) in r²SCAN+rVV10, 0.18 (21%) in optB88-vdW and 0.27 (30%) in RPBE. These are too few for a pass.", "A lower arrangement may exist. A fragment that is no step's reactant has seldom had such a start.", "Of 161 random states and tops on covered faces, a search twice as long from another seed found one lower by over 0.1 eV for 29 (18%), by 1.12 eV at most, and only a higher one for 25. It found one for 1 of the 2 that had none.", "In 14 random cases with no spin in the narrower cells, VASP's r²SCAN+rVV10 gave the saddles' heights over their two ends within 0.008 eV of this program's on average (1.0% of their mean size), and 0.04 eV at worst."], "outcome": "The top is a saddle that was converged on DFT's forces, with a negative curvature along its mode. DFT relaxations from its two sides gave the structures before and after it. Those could stop at 0.05 eV/Å, so either may be a shelf and no true minimum. It's the highest point of a path of several stages, not all of which DFT followed.", "top_above_the_reactants_eV": {"covered": {"r²SCAN+rVV10": 3.23, "optB88-vdW": 3.42, "RPBE": 4.05}, "clean": {"rev-vdW-DF2": 0.55, "r²SCAN+rVV10": 0.51, "optB88-vdW": 0.65, "RPBE": 0.9}}, "top_above_the_products_eV": {"covered": {"r²SCAN+rVV10": 4.0, "optB88-vdW": 4.0, "RPBE": 4.34}, "clean": {"rev-vdW-DF2": 1.01, "r²SCAN+rVV10": 1.07, "optB88-vdW": 1.02, "RPBE": 1.0}}, "reaction_energy_eV": {"covered": {"rev-vdW-DF2": -0.53, "r²SCAN+rVV10": -0.77, "optB88-vdW": -0.58, "RPBE": -0.29, "range": "0.48 eV, 88% of their mean size (0.24 eV without RPBE)", "signs": "agree"}, "clean": {"rev-vdW-DF2": -0.47, "r²SCAN+rVV10": -0.56, "optB88-vdW": -0.37, "RPBE": -0.1}}, "rise_of_the_top_from_the_clean_face_eV": {"r²SCAN+rVV10": 4.3, "optB88-vdW": 4.19, "RPBE": 4.9, "signs": "agree"}, "rates": {"about": "By transition-state theory, at kT/h over the highest in free energy of the top and the two sides, with no tunnelling, diffusion or count of equivalent paths. Where two fragments meet, a constant is per site, and is to be multiplied by both coverages. The adsorbate's atoms vibrate harmonically on a rigid slab, with imaginary modes and those under 50 cm⁻¹ raised to that, which understates the entropy of what is loosely bound. They leave out the layer's own vibrations and the entropy of its arrangements.", "°C": [200, 300, 400], "forward": {"rev-vdW-DF2_zero_point_change_to_the_top_eV": -0.05, "rev-vdW-DF2_prefactor_over_the_top_at_300_°C_per_s": "1.2e+12", "log10_rate_constant_per_s": {"rev-vdW-DF2": [-22.4, -16.4, -12.1], "r²SCAN+rVV10": [-21.8, -15.9, -11.7], "optB88-vdW": [-23.7, -17.5, -13.1], "RPBE": [-30.5, -23.1, -17.8], "range": [8.7, 7.2, 6.1], "range_without_RPBE": [1.9, 1.6, 1.4]}}, "backward": {"rev-vdW-DF2_zero_point_change_to_the_top_eV": -0.06, "rev-vdW-DF2_prefactor_over_the_top_at_300_°C_per_s": "1.7e+12", "log10_rate_constant_per_s": {"rev-vdW-DF2": [-27.8, -20.8, -15.9], "r²SCAN+rVV10": [-29.8, -22.4, -17.2], "optB88-vdW": [-29.8, -22.4, -17.3], "RPBE": [-33.4, -25.4, -19.8], "range": [5.6, 4.6, 3.9], "range_without_RPBE": [2.0, 1.6, 1.4]}}}, "in_rev-vdW-DF2": {"apart": {"Ru(tmm)(CO)2*": "Ru to 3 Ru; C to 1 Ru (×2)", "Ru(CO)2*": "Ru to 2 Ru; Ru to a spectator's O (×2)", "tmm*": "C to 1 Ru (×3)"}, "along_the_path": {"before": {"eV_against_the_top_on_the_structures_mesh": -1.1, "parting_Ru1–C2_Å": 2.12, "bonded": "Ru to 4 Ru; C to 1 Ru (×3)"}, "top": {"eV_against_the_top_on_the_structures_mesh": 0.0, "parting_Ru1–C2_Å": 2.81, "bonded": "Ru to 4 Ru; C to 1 Ru (×4); C to 3 Ru"}, "after": {"eV_against_the_top_on_the_structures_mesh": -0.07, "parting_Ru1–C2_Å": 3.19, "bonded": "Ru to 3 Ru; C to 1 Ru (×4); C to 3 Ru"}}, "at_the_top": {"bonds_to_the_slab_Å": {"Ru1–Ru(s)": [2.35, 2.63, 2.84, 3.14], "C2–Ru(s)": [2.2], "C5–Ru(s)": [2.43], "C6–Ru(s)": [2.28], "C9–Ru(s)": [2.25], "C12–Ru(s)": [2.08, 2.1, 2.15]}, "own_bonds_Å": {"C2–C5": 1.45, "C5–C6": 1.42, "C5–C9": 1.46, "Ru1–C12": 2.33, "Ru1–O13": 2.37, "C12–O13": 1.24, "Ru1–C14": 1.88, "C14–O15": 1.16}, "bader_charge_e": -0.31, "bader_charges_e": {"Ru1": 0.51, "C2": -0.15, "C5": -0.06, "C6": -0.12, "C9": -0.1, "C12": 0.44, "O13": -1.05, "C14": 0.91, "O15": -1.08}, "work_function_eV": {"the_layer_alone": 6.38, "with_it": 5.59}, "wavenumbers_cm-1": "55i 39 85 115 145 174 176 199 220 233 298 337 341 365 376 408 413 428 441 473 504 590 721 793 815 875 954 989 1005 1034 1056 1101 1298 1344 1373 1432 1452 1488 1960 2745 3008 3065 3083 3094 3151", "to_the_nearest_spectators_Å": ["C2–O(l) 2.49", "C6–O(l) 2.51", "C9–O(l) 2.55"], "structure_Å": "Ru1 0.00 0.00 1.87; C2 -2.78 -0.31 2.17; H3 -2.81 -1.27 2.67; H4 -1.91 0.30 2.53; C5 -4.00 0.48 2.23; C6 -3.89 1.89 2.23; H7 -2.90 2.32 2.41; H8 -4.71 2.49 2.62; C9 -5.26 -0.24 2.32; H10 -5.19 -1.22 2.79; H11 -6.09 0.36 2.72; C12 -0.65 2.18 1.34; O13 -0.56 2.20 2.57; C14 0.50 -1.28 3.16; O15 0.79 -2.09 3.93; Ru(s) -0.65 -0.95 -0.17; Ru(s) -1.94 1.44 -0.14; Ru(s) 1.97 -0.87 0.02; Ru(s) 0.75 1.52 -0.15; Ru(s) -3.25 -0.80 0.08; Ru(s) -4.55 1.49 0.09; Ru(s) -5.98 -0.81 0.27; Ru(s) -0.67 3.78 0.01; O(l) -3.30 -2.50 1.12; O(l) -6.10 2.24 1.10; O(l) -7.57 -0.09 1.24"}}, "doubts": ["Some of these results are doubtful; see the notes after them."], "notes_on_the_results": {"doubts": ["Ru(CO)2* on the clean face has a ligand that touches its Ru only by another atom than the usual C, which is 2.55 Å away.", "In rev-vdW-DF2 the minimum just after the top is shallow, and lies about 3.74 eV above the products' own states. The way on from there wasn't followed, so the barrier may be too low."]}, "run_times": ["a search for a fragment's layers with the learned potential PET-MAD (82 atoms): 707 s on 16 vCPUs (AMD EPYC).", "anneals by molecular dynamics, and relaxations with a learned potential, and not DFT (74 atoms): 107 s on one shared H100.", "relaxations with a learned potential, and not DFT (74 atoms): 1 s on one shared H100.", "rev-vdW-DF2 relaxation of a slab in our DFT code, 5 runs (74 atoms): 36 to 42 s each on 16 vCPUs (AMD EPYC).", "rev-vdW-DF2 single point on a slab in our DFT code, with a search for lower electronic states, 4 runs (74 to 89 atoms): 19 to 430 s each on 16 vCPUs (AMD EPYC).", "a search for a fragment's poses with the learned potential PET-MAD (79 atoms): 377 s on 16 vCPUs (AMD EPYC).", "a search for a step's saddles with the learned potential PET-MAD, 3 runs (79 to 89 atoms): 1,274 to 3,169 s each on 16 vCPUs (AMD EPYC, Intel Xeon).", "a search for a fragment's poses among spectators with the learned potential PET-MAD (89 atoms): 266 s on 16 vCPUs (AMD EPYC).", "rev-vdW-DF2 search for a saddle and its ends in our DFT code, with the learned potential PET-MAD choosing the steps (89 atoms): 1,790 s on 16 vCPUs (AMD EPYC).", "r²SCAN+rVV10 single point on a slab in our DFT code, with a search for lower electronic states, 2 runs (74 to 89 atoms): 116 to 234 s each on 16 vCPUs (AMD EPYC).", "optB88-vdW single point on a slab in our DFT code, with a search for lower electronic states, 2 runs (74 to 89 atoms): 38 to 202 s each on 16 vCPUs (AMD EPYC, Intel Xeon).", "RPBE single point on a slab in our DFT code, with a search for lower electronic states, 2 runs (74 to 89 atoms): 33 to 53 s each on 16 vCPUs (AMD EPYC).", "rev-vdW-DF2 force constants of an adsorbate by finite differences in our DFT code, 3 runs (89 atoms): 433 to 575 s each on 16 vCPUs (AMD EPYC)."]}